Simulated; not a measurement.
{"formula": "NaBrO3", "space_group": "P2_13", "property": "relaxed structure and ground state", "method": {"name": "vdW-DF-cx", "program": "VASP 6.6.1", "in_general": "The crystal is relaxed with density functional theory in VASP, a plane-wave PAW code, using vdW-DF-cx, a nonlocal van der Waals functional, with spin. DFT starts from a learned potential's guess (PET-MAD or PET-OMat) where that lies near the starting structure, and from the starting structure too where the guess goes far. A few collinear magnetic orders are tried wherever a moment survives, and the relaxation keeps the starting symmetry unless such an order lowers it. All this is at 0 K, for perfectly ordered crystals, without zero-point energy, spin–orbit coupling or a Hubbard U. VASP gives the energies, forces and stresses, and our own optimiser moves the atoms and the cell, with the stress corrected for the finite cutoff."}, "structure": {"cell": {"a": 6.722}, "sites": [["Na", "4a", 0.0768, 0.0768, 0.0768], ["Br", "4a", 0.404, 0.404, 0.404], ["O", "12b", 0.0082, 0.2159, 0.4019]], "relaxed_in": "vdW-DF-cx", "starting_structure": "a measured one from the Crystallography Open Database", "before_relaxation": {"space_group": "P2_13", "cell": {"a": 6.707}, "sites": [["Na", "4a", 0.0775, 0.0775, 0.0775], ["Br", "4a", 0.4067, 0.4067, 0.4067], ["O", "12b", 0.0085, 0.2118, 0.4036]]}}, "values": {"volume_Å3_per_atom": 15.19, "density_g_per_cm3": 3.3, "formation_energy_eV_per_atom": -0.637, "band_gap_eV": 4.49, "least_direct_gap_eV": 4.49, "magnetic_order": "none"}, "measured": ["Measured at an unlisted temperature: a = 6.707 Å (Abrahams and Bernstein, Acta Crystallographica B 33, 3601, 1977; COD 2106225). The relaxed volume is 0.7% larger. In the measured cell, the relaxed fractional coordinates put every atom within 0.04 Å of its measured place."], "notes_on_the_results": {"notes": ["Relaxed NaBrO₃: space group P2_13, 20 atoms in the primitive cell, 15.19 Å³ per atom, 3.30 g/cm³", "Neighbours: Na has 6 O (3 at 2.42 and 3 at 2.50 Å) [NaO₆ octahedron, angles 81 to 106°]. Br has 3 O at 1.69 Å [BrO₃ trigonal pyramid]. O has 1 Br at 1.69 Å and 2 Na at 2.42 and 2.50 Å.", "Formation energy: −0.637 eV per atom, from bcc Na (space group Im-3m), solid Br₂ (space group Cmce) and O₂ molecules.", "Magnetism: no moments survive from a start with parallel spins.", "Band gap (vdW-DF-cx): 4.49 eV, direct, at a point near k = (0.4, 0, 0). The valence bands are as high at a point near k = (0.37, 0.03, 0.23), to within 0.01 eV. Here k is in the reciprocal axes of the conventional cell."]}, "run_times": {"this_calculation": ["VASP, vdW-DF-cx single point, 2 runs (20 atoms): 42 s (3×3×3 k-mesh, spin-polarised, light settings) and 43 s (5×5×5 k-mesh) on 32 vCPUs (AMD EPYC).", "The learned potential PET-OMat, finite-difference Hessian to precondition DFT's relaxation (20 atoms): 12 s on 4 vCPUs (AMD EPYC).", "VASP, vdW-DF-cx relaxation (20 atoms, 3×3×3 k-mesh, 4 steps): 85 s on 32 vCPUs (AMD EPYC).", "VASP, vdW-DF-cx single point with band energies (20 atoms, 32 k-points, bands at 60 k-points): 89 s on 32 vCPUs (AMD EPYC).", "Together these used 2.3 vCPU-hours."]}}